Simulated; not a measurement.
{"formula": "Ba", "space_group": "Im-3m", "property": "the elastic constants, and the bulk, shear and Young's moduli", "method": {"name": "small strains, starting from the crystal as relaxed in LDA", "program": "our DFT code", "run_in": "LDA", "as_run": ["Our DFT code strained the relaxed crystal, in LDA."], "in_general": "The cell is strained slightly along each independent direction, its atoms are relaxed, and the elastic constants are read from the stresses, in the ground state's own method and magnetic order. The moduli are Hill's means for a dense polycrystal at 0 K. They say how a perfect crystal gives at first, and nothing of when it yields or breaks. Our DFT code, VASP or ABINIT gives the forces and stresses, and our own scripts fit the constants to them. Outside our DFT code they also relax the atoms, and they correct VASP's stress for its cutoff."}, "notes": ["Our DFT code strained the relaxed crystal, in LDA."], "caution": "Some of these results are doubtful; see the notes after them.", "values": {"bulk_modulus_in_GPa": 10, "shear_modulus_in_GPa": 7, "Young's_modulus_in_GPa": 16}, "structure": {"cell": {"a": 4.757}, "sites": [["Ba", "2a", 0, 0, 0]], "relaxed_in": "LDA", "starting_structure": "a measured one from the Crystallography Open Database"}, "notes_on_the_results": {"notes": ["Elastic constants in GPa (atoms relaxed under strains of about 2%): C₁₁ = 13.6, C₁₂ = 8.5, C₄₄ = 12.0.", "A polycrystal, by Hill's mean: bulk modulus 10.2 GPa, shear modulus 6.5 GPa, Young's modulus 16.1 GPa, Poisson's ratio 0.24. The crystal is so anisotropic that the mean is only a rough guide, since Reuss's and Voigt's bounds put the shear modulus between 4.9 and 8.2 GPa."]}, "run_times": {"this_calculation": ["Our DFT code, LDA relaxation in a fixed cell for the elastic constants, 2 runs (1 atom, 20×20×20 k-mesh, 1 step): 9 s each on 4 vCPUs (AMD EPYC)."]}}